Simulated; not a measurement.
{"formula": "BaCaS2", "space_group": "P6_3/mmc", "property": "electric field gradients and quadrupole couplings", "method": {"name": "r²SCAN+rVV10", "program": "dft", "known_error": "In our tests on 74 crystals, 83 quadrupole couplings of various elements lay typically 10% from the measured ones, and within 25% four times in five, though small ones can be far off."}, "notes": ["The gradients are for atoms at rest. Vzz is the tensor's principal value of largest size. A coupling is the size of eQVzz/h, for the isotope's tabulated quadrupole moment Q (Stone, IAEA, INDC(NDS)-0833, 2021).", "The remaining notes are on the crystal's structure and ground state.", "The gap in r²SCAN+rVV10 is typically 20 to 30% too narrow, by our tests."], "values": {"sites": {"Ba": {"Vzz_1e21_V_per_m2": -12.0, "asymmetry": 0.0, "isotope": "137Ba", "quadrupole_coupling_size_MHz": 68.3, "highest_NQR_line_MHz": 34.1}, "Ca": {"Vzz_1e21_V_per_m2": 0.57, "asymmetry": 0.0, "isotope": "43Ca", "quadrupole_coupling_size_MHz": 0.558, "highest_NQR_line_MHz": 0.119}, "S": {"Vzz_1e21_V_per_m2": -0.35, "asymmetry": 0.0, "Vzz_axis": "along c", "isotope": "33S", "quadrupole_coupling_size_MHz": 0.579, "highest_NQR_line_MHz": 0.29}}}, "structure": {"cell": {"a": 4.195, "c": 14.248}, "sites": [["Ba", "2c", "1/3", "2/3", 0.25], ["Ca", "2a", 0, 0, 0], ["S", "4f", "1/3", "2/3", 0.6106]], "relaxed_in": "r²SCAN+rVV10", "starting_structure": "a calculated one from the Alexandria database"}, "ground_state": {"method": "r²SCAN+rVV10", "program": "dft", "energy_above_hull_meV_per_atom": 62, "magnetic_order": "none"}, "notes_on_the_results": {"notes": ["By Löwdin's projections, S's p orbital along the axis of Vzz holds 1.63 electrons, and the two across it 1.63 each on average. These counts move charge from anions to cations, so they compare only between sites with like neighbours, and to about 0.03 electron. In our tests an imbalance of under 0.2 electron followed the gradient poorly."]}, "run_times": {"this_property": ["r²SCAN+rVV10 single point with electric field gradients (8 atoms, 243 k-points): 11 s on 4 vCPUs (AMD EPYC).", "r²SCAN+rVV10 single point (8 atoms, 243 k-points): 13 s on 4 vCPUs (AMD EPYC).", "Together these used 96 vCPU-seconds."]}}